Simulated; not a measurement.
{"property": "adsorption energy", "adsorbate": "Br2", "adsorbate_name": "bromine", "adsorbate_formula": "Br2", "surface": "bare α-Al₂O₃(0001)", "series": ["Adsorption of the halogens on bare α-Al₂O₃(0001), changing the halogen", "Adsorption of Br2 on bare oxides, changing the oxide", "Adsorption of Br2 on α-Al₂O₃(0001), changing how the surface is ended"], "definition": "The energy of the slab with one adsorbate, less those of the relaxed clean slab and the free adsorbate, so that a negative one means binding. It has no zero-point, thermal or spin–orbit term.", "method": "Plane-wave PAW DFT, with a dipole correction and Gaussian smearing of 0.01 eV, extrapolated to none. r²SCAN+rVV10 relaxed the slabs at a cutoff of 570 eV with the Γ point. rev-vdW-DF2, RPBE-D3, HSE06-D3 and ωB97M-V are self-consistent single points on those structures, at 510 eV (570 for ωB97M-V). D3 is the dftd3 library's, with zero damping for RPBE and Becke–Johnson damping for HSE06. The free adsorbate is in a box, at Γ. The DFT code's cutoffs are the middle of a smooth edge, and its single points have its search for lower electronic states. The slab's runs have no spin, and that with the adsorbate was tested for a magnetic state.", "slab": "The slab was cut from the bulk crystal, with 4 Al–O₃–Al layers, of which the lowest is held. Its back is bare and relaxed. Its cell has 56 Al and 84 O, and one adsorbate on one side, which is 0.73 per nm².", "search": "The learned potential PET-MAD with D3 proposed poses from 80 starts and 24 further moves. DFT took a few steps in 5 trials, and went on to relax 3. The search was for the whole molecule, and didn't look for its reactions, whose products may lie much lower. Starts were put in contact, so a barrier may lie between the gas and a structure here.", "known_errors": "Against 25 measured energies of small molecules on bare MgO, TiO₂ and ZnO, r²SCAN+rVV10 passed our check. It missed them by 0.12 eV on average (20% of their mean), always binding too strongly, and changes between like cases by 0.08 eV (23%). The other methods' errors in the energies were 9% in rev-vdW-DF2, 17% in RPBE-D3, 24% in HSE06-D3 and 19% in ωB97M-V. None of those adsorbates had Br, so this case counts as unchecked. In 76 adsorptions of molecules on silicon and, less often, its oxide and nitride, mostly weak ones, the mean differences from our values corrected to CCSD(T) were 8% (0.05 eV) for r²SCAN+rVV10, 10% for rev-vdW-DF2, 12% for ωB97M-V, 15% for RPBE-D3 and 17% for HSE06-D3. In 70 random cases, two searches that were at least as thorough as this one differed by over 0.05 eV in five (by up to 1.2 eV, or about 50%), and in a sixth only one of them found a minimum with the molecule whole. So a lower structure is missed in a few per cent or more. In 25 cases, 1.3 to 2 times the area moved the energy by 0.02 eV on average (1%), and 0.19 at most. In 27 cases on nine crystalline faces, a slab half as thick again moved it by 0.01 eV on average (1%) and 0.08 at most, but on rutile TiO₂(110) the thickness moved it by up to 0.3 eV (12%).", "adsorption_energy_eV": {"r²SCAN+rVV10": -0.77, "rev-vdW-DF2": -0.73, "RPBE-D3": -0.72, "HSE06-D3": -0.73, "ωB97M-V": -0.48}, "agreement": "The 5 functionals agree on the sign. They span 0.29 eV, or 38% of r²SCAN+rVV10's value.", "log10_of_the_desorption_rate_per_s": {"about": "Only an estimate, which takes the binding energy for the barrier. Its prefactor of 1e15 per second is assumed, and could be off by two or three powers of ten. Each 0.1 eV of error in the energy is about another, and r²SCAN+rVV10 mostly binds too strongly, so the true rate is probably higher, and may lie outside the range. A reaction may come first.", "150 °C": {"r²SCAN+rVV10": 6, "range_over_the_functionals": [6, 9]}, "300 °C": {"r²SCAN+rVV10": 8, "range_over_the_functionals": [8, 11]}}, "in_r²SCAN+rVV10": {"geometry": {"about": "A bond here is a distance within 0.4 Å of the sum of two covalent radii, or 0.3 Å with H.", "binding": "1 of its Br is bonded to 1 Al of the surface.", "bonds_to_the_surface": {"adsorbate Br to surface Al (which had bonds to 3 O)": {"ang": [2.51], "bond_index_ICOBI": [0.44]}}, "height_of_its_lowest_Br_over_the_outermost_Al_and_O_ang": 2.39, "its_most_changed_bonds_free_and_adsorbed_ang": {"Br–Br": [[2.287, 2.363]]}, "largest_move_in_the_slab_but_for_H_ang": {"Al": 0.23}, "shortest_distance_to_its_periodic_images_ang": 11.95}, "parts_of_the_energy_eV": {"straining_the_slab": 0.17, "straining_the_adsorbate": 0.04, "joining_the_two_in_those_shapes": -0.98}, "rVV10's_term_within_the_whole_eV": -0.19, "bader_charges_e": {"net_on_the_adsorbate's_atoms": -0.15, "at_its_closest_bonds_before_and_after": {"adsorbate Br": [0.0, -0.04], "surface Al (which had bonds to 3 O)": [2.55, 2.55]}}, "dipole_of_the_free_adsorbate_debye": 0.0, "shift_of_the_vacuum_level_on_adsorption_eV": 0.1, "vibrations": {"about": "Harmonic and unscaled. The slab is fixed but for atoms bonded to the adsorbate (unless 6.5 or more times as heavy as their partner), so some modes are partly the slab's. The zero-point change is with all of it fixed. The adsorbed list has only modes with over 12% of their kinetic energy on the adsorbate, so it may lack the Al–Br stretching against the surface, in which mostly the slab's lighter atom moves. Modes against the surface are rough, and those under 100 cm⁻¹ aren't listed.", "free_per_cm": [325], "adsorbed_per_cm": [310, 262, 130], "change_of_zero_point_energy_on_adsorption_eV": 0.02}, "other_relaxed_structures": [{"binding": "It is split into 2 × Br (bonded to the surface's Al). Within the adsorbate 1 Br–Br bond opened.", "moment_muB": 2.0, "energy_from_the_same_zero_eV": -0.45}], "structure": {"about": "In Å, from the slab's nearest atom, with z along the outward normal.", "cell_ang": [[12.576, 0.0, 0.0], [-6.288, 10.891, 0.0], [0.0, 0.0, 24.0]], "adsorbate": ["Br -1.11 0.33 4.64", "Br -0.28 0.02 2.46"], "nearest_atoms_of_the_slab": ["O 0.00 0.00 0.00", "Al -1.58 0.59 0.39", "O -0.92 -2.42 0.03", "O -2.84 -0.48 0.02", "O -1.83 2.23 0.03", "O 0.75 2.62 0.03", "O 1.64 -2.04 0.02", "Al 1.15 1.11 -0.86", "O 2.65 0.68 0.03", "Al 0.24 -1.51 -1.15"]}}, "orbital_levels_from_the_vacuum_eV": {"about": "A thin slab's edges differ from a thick crystal's, and may be those of either face. An empty level within 1.2 eV of the vacuum is left out.", "r²SCAN+rVV10": {"clean_slab_over_the_whole_zone": {"highest_filled": -6.63, "lowest_empty": -1.29}, "free_adsorbate": {"highest_filled": -7.11, "lowest_empty": -4.46}, "with_the_adsorbate_on_the_mesh": {"highest_filled": -6.75, "lowest_empty": -4.32, "shares_of_those_on_the_adsorbate": [0.0, 0.85]}}, "HSE06": {"clean_slab_over_the_whole_zone": {"highest_filled": -7.37}, "free_adsorbate": {"highest_filled": -7.71, "lowest_empty": -4.01}, "with_the_adsorbate_on_the_mesh": {"highest_filled": -7.41, "lowest_empty": -3.92, "shares_of_those_on_the_adsorbate": [0.0, 0.87]}}}, "runs_below": "They are those on the slab with its adsorbate, and any that ran out of memory. The references' had like inputs, and are left out with their warnings. The first steps were stopped after six on purpose, which the DFT code can call a failure.", "run_times": ["search for poses with the learned potential PET-MAD-S 1.6.0 and D3 (142 atoms): 547 s on 16 vCPUs (Intel Xeon).", "r²SCAN+rVV10 first steps from several poses in the DFT code, 2 runs (142 atoms): 38 to 235 s each on 8 vCPUs (AMD EPYC).", "r²SCAN+rVV10 relaxation, 3 runs (142 atoms): 138 to 317 s each on 8 vCPUs (AMD EPYC, Intel Xeon).", "r²SCAN+rVV10 forces at displaced structures, for vibrations, in the DFT code (142 atoms): 468 s on 8 vCPUs (AMD EPYC).", "r²SCAN+rVV10 single point, 3 runs (142 atoms): 125 to 530 s each on 8 vCPUs (AMD EPYC).", "rev-vdW-DF2 and RPBE single points (142 atoms): 32 s on 8 vCPUs (AMD EPYC).", "HSE06 single point (142 atoms): 12 s on one H200.", "ωB97M-V single point (142 atoms): 16 s on one H200."]}